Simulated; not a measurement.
{"film": "amorphous In–Ga–Zn oxide (In:Ga:Zn = 1:3:6)", "defect": "one added H", "method": "Plane-wave PAW DFT in VASP 6.6.1, with the potentials In_d, Ga_d_GW, Zn, O and H, at 450 eV, in a periodic amorphous cell of about 72 metal atoms, made self-consistent at the one k-point (¼, ¼, ¼). Each run begins with a rough one in PBEsol, which in a charged cell gives a BRMIX warning, as it starts from neutral atoms. Every run is a single point at a structure that r²SCAN relaxed in our DFT code, in a cell that a learned potential had quenched. A defect's structure is a minimum from a search about one site. It needn't be the lowest there, nor its charge the stable one. The cell has one defect for about 100 O, and a uniform background cancels any charge. Its O are matched to the perfect film's by the least movement, which also names any vacant site, and a distance from the defect is from the nearest of that site and its H. r²SCAN and LAK are meta-GGAs, and HSE06 is a screened hybrid. A shift is a core electron's binding energy, as XPS sees it, less its element's mean in the perfect cell. An initial-state shift has no hole, and is that of the depth of r²SCAN's 1s level, for the metals too. A shift with the hole comes from the cost in total energy of taking an electron from one atom's O 1s, In 3d, Ga 2p or Zn 2p shell and out of the cell, while the valence electrons relax, without spin, and the atoms and the other core electrons are held. That cost less the 1s level's depth is set against its mean over eight O, or two atoms of that metal, drawn at random from the perfect cell, and the difference is added to the initial-state shift. A defect's cell is aligned with the perfect one on the levels of the half of the atoms that lie furthest from the defect. The atoms described are any hydroxyl's O, the nearest metal to any H on metal and, where electrons are trapped, the nearby metal or pair of metals whose spheres gain most s electrons in r²SCAN. Beside an H, those must also match the metals that hold the electrons in our DFT code. If that leaves no O or no metal, the most changed one is added, which is that within 4 Å whose 1s level the defect moves most, up or down. In, Ga and Zn count as bonded to O within 2.65, 2.35 and 2.5 Å, and to H within 2.45, 2.2 and 2.25, and H to O within 1.3.", "film's_making": "The film is modelled by 8 cubic, periodic and stoichiometric cells of 154 atoms, with no surface and no hydrogen of their own. A learned potential cooled each from a melt, at 10 K/ps from 1,900 to 700 K, at no pressure. r²SCAN relaxed the cells to zero pressure, though a cube keeps a shear stress of about 1 GPa, and aged them: it put a vacancy (neutral, and +2) or a proton at each O, or a hydride beside each metal atom, relaxed, undid that and relaxed again, and kept any form that was over 0.04 eV lower with no O–O or metal–metal bond. A wider search can still find lower ones. A sputtered or ALD film isn't made so, and its structure may differ.", "known_errors": "An initial-state shift can have the wrong sign beside a defect: in our first 450 or so defects, r²SCAN's hole added 0.4 to 1.0 eV at a hydroxyl, and took 0.3 to 1.0 eV from a metal with trapped electrons, 0.2 ± 0.1 from a hydride's metal and 0.1 ± 0.2 from an O beside a vacancy. Beside a charged defect that was alone, with no free carriers, the shifts would be roughly 0.2 eV higher for each positive charge and lower for each negative one, which can be 100% of them, and that isn't added. The few drawn atoms leave the zero of the shifts with a hole unsure by about 0.04 eV, or 8% of a shift of 0.5 eV. In five defects' cells, a cutoff of 600 eV or four k-points moved r²SCAN's shifts by at most 0.01 eV, or 2% of their mean size. Between gases, such shifts were within about 5% of those of PySCF with all electrons, though each metal had only two or three gases. No larger cell was tried, and no second code has repeated a film.", "lab_check": "Against hydroxyls' measured O 1s shifts in eight crystalline hydroxides and oxyhydroxides, r²SCAN's were 14% (0.16 eV) off on average, mostly too small, which passes our bar of 25%. LAK's and HSE06's were 12% off. In amorphous InGaZnO₄, ZnGa₂O₄ and ZnAl₂O₄, seven separations of O 1s from a metal's line, less the same in that metal's own oxide, were 92% (0.23 eV) off in r²SCAN, which misses that bar, though the sources themselves scatter by 0.1 to 0.3 eV. The shifts of metal–metal bonds in GaSe and InSe had the right sign and were 33% too small, but are too few for a test. No shift at a vacancy or a hydride was checked.", "series": "XPS shifts: added H atoms in amorphous In–Ga–Zn oxide (In:Ga:Zn = 1:3:6)", "cell": {"name": "cell 6, site 112", "atoms_with_no_defect": "In7 Ga21 Zn42 O84", "side_Å": 12.43, "film's_density_g/cm³": 5.44}, "charge": "+1", "hydrogen_is": "a hydroxyl", "atoms_within_4_Å_of_the_defect_or_described_below,_by_their_numbers_in_this_cell,_xyz_in_Å": "H 154: 0.00 0.00 0.00; O 76: 0.13 -0.06 0.99; O 144: 0.05 0.42 -1.55; Zn 34: 2.07 -0.19 -1.13; Zn 28: -1.67 -0.44 1.72; Zn 67: 0.72 1.87 1.48; Ga 22: -0.79 2.09 -1.30; Zn 37: 1.46 -1.53 1.54; O 121: -0.01 2.94 0.12; Zn 65: -1.08 -2.77 -0.04; O 94: -2.69 1.01 0.95; Ga 8: -0.61 -0.66 -2.91; O 120: -1.16 -2.10 -1.89; O 119: 2.94 -0.77 0.56; O 101: -2.66 -1.73 0.57; O 131: 0.80 -3.23 0.78; O 151: 2.12 -2.02 -1.78; O 112: 2.75 1.47 -1.88; O 149: -2.63 2.11 -1.45; O 71: 2.74 2.22 1.13; In 4: -3.67 0.02 -0.58; O 70: 1.06 -1.52 3.39; O 88: 0.61 2.05 3.34; O 82: -1.67 -0.72 3.56; Zn 32: 3.46 0.48 1.95", "atoms": [{"line": "O 1s of atom 76", "is": "a hydroxyl's O", "neighbours_(and_how_many_O_each_metal_has)": "Zn at 1.98 Å (4 O), Zn at 2.05 Å (4 O), Zn at 2.08 Å (4 O); H at 0.997 Å", "from_the_defect_Å": 1.0, "in_the_perfect_film": "Zn at 1.95 Å (4 O), Zn at 1.99 Å (4 O), Zn at 2.01 Å (4 O), Zn at 2.11 Å (4 O)", "moved_from_there_Å": 0.33, "initial-state_shift_in_r²SCAN_eV": 0.68, "of_which_the_change_from_the_perfect_film_eV": 0.55, "shift_with_the_hole_eV": {"r²SCAN": 1.15, "LAK": 1.25, "HSE06": 1.17}}, {"line": "Zn 2p of atom 28", "is": "the most changed metal within 4 Å", "neighbours": "O at 1.86, 1.92, 1.98 and 1.99 Å; nearest metal Zn at 2.98 Å", "from_the_defect_Å": 2.44, "in_the_perfect_film": "O at 1.89, 1.95, 2.02 and 2.03 Å; nearest metal Zn at 2.86 Å", "moved_from_there_Å": 0.35, "initial-state_shift_in_r²SCAN_eV": -0.22, "of_which_the_change_from_the_perfect_film_eV": -0.46, "shift_with_the_hole_eV": {"r²SCAN": -0.27, "LAK": -0.29, "HSE06": -0.27}}], "other_atoms_within_4_Å": {"columns": "the atom (and its neighbours), its distance from the defect in Å, its initial-state shift in r²SCAN, and the change in that from the perfect film, in eV", "rows": ["O 144 (Ga2Zn, was InGa2Zn) 1.61 0.30 0.32", "Zn 34 (4 O) 2.37 0.09 -0.21", "Zn 67 (4 O) 2.50 -0.17 -0.14", "Ga 22 (4 O) 2.59 -0.03 -0.11", "Zn 37 (4 O) 2.61 -0.08 -0.18", "O 121 (GaZn2) 2.94 -0.07 -0.20", "Zn 65 (4 O) 2.97 0.08 -0.17", "O 94 (InGaZn, was InGa2Zn) 3.02 -0.17 -0.81", "Ga 8 (4 O, was 5 O) 3.05 0.08 0.01", "O 120 (GaZn2) 3.05 -0.23 0.15", "O 119 (Zn4) 3.09 -0.20 -0.04", "O 101 (In2Zn2) 3.22 0.16 -0.27", "O 131 (GaZn3) 3.42 0.30 -0.15", "O 151 (InGaZn2) 3.43 -0.56 0.02", "O 112 (GaZn3) 3.64 0.22 -0.07", "O 149 (InGaZn2, was GaZn3) 3.67 0.26 0.53", "O 71 (GaZn3) 3.70 0.43 -0.15", "In 4 (6 O) 3.71 0.23 0.22", "O 70 (GaZn2) 3.86 -0.41 -0.14", "O 88 (Zn3, was Zn4) 3.97 -0.54 -0.66", "O 82 (GaZn2) 4.00 -0.38 -0.18", "Zn 32 (4 O) 4.00 0.22 0.09"]}, "initial-state_shifts_in_r²SCAN_of_the_cell's_83_O_other_than_a_hydroxyl's": {"mean_change_from_the_perfect_film_of_the_14_within_4_Å_eV": -0.12, "greatest_eV": {"here": 0.8, "at_the_same_sites_in_the_perfect_film": 1.05}, "number_over_+0.8_eV": {"here": 0, "at_the_same_sites_in_the_perfect_film": 3}}, "rough_addition_to_the_shifts_beside_the_defect_if_it_were_alone,_with_no_background_or_free_carriers,_as_a_point_charge_in_the_film's_calculated_static_permittivity_eV": 0.23, "mean_seconds_for_one_hole_on_16_vCPUs,_with_the_last_two_starting_from_r²SCAN's_orbitals": {"the start in PBEsol": 224, "r²SCAN": 294, "LAK": 362, "HSE06": 2570}, "run_times": ["r²SCAN ground state, with core levels and field gradients, in VASP, 2 runs (154 to 155 atoms): 319 to 434 s each on 16 vCPUs (AMD EPYC, Intel Xeon).", "single points with a core hole in r²SCAN, then LAK, then HSE06, in VASP, 2 runs (155 atoms): 2,901 to 4,001 s each on 16 vCPUs (AMD EPYC).", "LAK ground state, with core levels and field gradients, in VASP (155 atoms): 502 s on 16 vCPUs (Intel Xeon).", "HSE06 ground state, with core levels and field gradients, in VASP (155 atoms): 2,918 s on 16 vCPUs (AMD EPYC)."]}